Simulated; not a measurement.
{"formula": "PdSe2", "space_group": "C2/c", "property": "surface energy and band edges", "of": {"face": "(0 0 1)", "termination": "Se, with Pd at 0.31 Å beneath it as cut"}, "method": {"name": "r²SCAN on a slab, with HSE06 for the band edges that are marked so", "program": "dft", "known_error": "In our tests on ten faces, ionisation energies were on average 0.4 eV off in HSE06 and 0.8 in r²SCAN, and up to 1.1 and 1.7 too low (MgO), and seven faces' affinities 0.3 and 0.4 eV off on average, and up to 0.9 and 1.2; the surface energy is untested."}, "notes": ["The band edges given are the crystal's own.", "The surface stress is rough: in our test on one face of a metal, it went from 0.8 to 1.9 N/m with the mesh and the thickness.", "The cut breaks 8.7 Pd–Se (2.48 Å) bonds per nm², for the two new faces together.", "The slab is bare and stoichiometric. A learned potential (PET-OMat) chose its cut and starting positions, from which r²SCAN relaxed it, with its middle held. A reconstruction may have been missed."], "caution": "Some of these results are doubtful; see the notes after them.", "structure": {"cell": {"a": 10.95, "b": 4.184, "c": 6.712, "beta": 124.91}, "sites": [["Pd", "4c", 0.25, 0.25, 0], ["Se", "8f", 0.109, 0.1623, 0.556]], "relaxed_in": "r²SCAN", "starting_structure": "a calculated one from the Open Quantum Materials Database", "slab": {"atoms": 24, "thickness_A": 22.0, "surface_cell": {"a": 4.18, "b": 5.86, "gamma": 110.9}}}, "values": {"surface_energy_J_per_m2": 0.8, "ionisation_energy_eV": 5.33, "electron_affinity_eV": 5.19, "ionisation_energy_hse06_eV": 5.77, "electron_affinity_hse06_eV": 5.06, "work_function_eV": 5.24, "gap_at_face_eV": 0.0, "tensile_surface_stress_averaged_over_directions_N_per_m": 0.7, "outer_atoms_move_out_from_slab_middle_A": {"Se": 0.12}}, "measured": ["Measured on PdSe2 (Pbca): electron affinity 4.35 eV (nanostructure, 10.5 nm thick nanosheet).", "Measured on PdSe2 (puckered pentagonal layered, Pbca): work function 4.88 eV (film, 20 layers, Kelvin probe force microscopy)."], "ground_state": {"method": "r²SCAN", "program": "dft", "energy_above_hull_meV_per_atom": 0, "magnetic_order": "none"}, "notes_on_the_results": {"notes": ["The face has states of its own at the Fermi level. Moments or a larger reconstruction could open a gap and lower the energy.", "HSE06 was run on a mesh that is coarse for a slab with no gap, so its band edges are less sure.", "The remaining notes are on the crystal's structure and ground state.", "In r²SCAN, a gap as narrow as this crystal's is often half the real one, or less."]}, "run_times": {"this_property": ["The learned potential PET-OMat, first guess at the structure, which DFT may not use (6 atoms): 9 s on 4 vCPUs (Intel Xeon).", "The learned potential PET-OMat, screening and relaxations of candidate slabs, 3 runs (at most 128 atoms): from 31 s (1 face) to 4.7 min (15 faces) on 16 vCPUs (AMD EPYC), summing to 6.7 min.", "r²SCAN relaxation in a fixed cell, 8 runs (cell with vacuum): from 1.9 min (18 atoms, 81 k-points, 2 steps) to 24 min (72 atoms, 12 k-points, 4 steps) on 16 vCPUs, summing to 60 min.", "r²SCAN single point, 12 runs: from 21 s (6 atoms, 1,755 k-points) to 4.7 min (72 atoms, 15 k-points, cell with vacuum) on 16 vCPUs, summing to 26 min.", "r²SCAN single point, 4 runs: from 22 s (6 atoms, 225 k-points) to 64 s (12 atoms, 135 k-points) on 4 vCPUs (Intel Xeon), summing to 3.1 min.", "HSE06 single point with band energies, 3 runs (6 atoms, 135 k-points): from 71 s (bands at 1 k-point) to 2.1 min (bands at 7 k-points) on 16 vCPUs, summing to 4.6 min.", "HSE06 single point, 3 runs: from 45 s (6 atoms, 135 k-points) to 15 min (24 atoms, 15 k-points, cell with vacuum) on 16 vCPUs, summing to 28 min.", "HSE06 single point (48 atoms, 6 k-points, cell with vacuum): 73 min on 32 vCPUs (Intel Xeon).", "r²SCAN single point with band energies, 2 runs (6 atoms, bands at 1 k-point): 10 s (135 k-points) and 11 s (196 k-points) on 4 vCPUs (AMD EPYC).", "r²SCAN single point with band energies (72 atoms, 15 k-points, bands at 17 k-points, cell with vacuum): 15 min on 16 vCPUs (AMD EPYC).", "Together these used 77 vCPU-hours.", "These runs were for 4 cuts of its faces together."]}}